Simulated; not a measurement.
{"formula": "Pd2US4", "space_group": "I4_1/a", "property": "orbital make-up of the electronic states", "method": {"name": "r²SCAN, with Löwdin's projections of the states", "program": "our DFT code", "known_error": "In our tests on 61 crystals, our DFT code and VASP agreed within 0.05 eV on a centre and 1 point on a share nine times in ten, but another choice of orbitals often changes a share by 10 to 60% of itself, and typically moves a centre by 0.1 eV, or by 0.3 for an early metal's d and 0.7 for a metal's p."}, "notes": ["Our DFT code projects the states on free atoms' orbitals, made orthogonal by Löwdin's method, and our own script averages over energy, so counts and shares are approximate.", "A shell's centre is the mean energy of the middle 80% of its filled states, over all its element's atoms, and its marks are the means around their 10% and 90% points. Its count includes its share of the bonds, so a formally empty shell has one too.", "Energies are from the valence-band top, and states are counted down to −12 eV, or −17 for U 6d and S 3p. A shell may have gaps between its marks, so its centre is a mean and needn't be a level. Weight in a distant band can pull a mark far out, and the centre too.", "In reality the 5f states of U are much changed by spin–orbit coupling and by correlation, which are left out, so their figures are only a rough guide.", "The shares of the highest filled and the lowest empty state are means over any states that are degenerate with them. Those within 0.3 eV can differ, since a flatter band nearby can outweigh that state.", "The rest of the states lies in shells that aren't named, such as most elements' outer s, or in no orbital, as between the atoms. Most metals' empty p shells aren't projected on, so their neighbours' counts and shares take in part of that weight.", "The d shell of U is wide enough to take in part of the neighbours' states, so its weight in the filled states can be too high.", "The remaining notes are on the crystal's structure and ground state.", "A partly filled 5f shell has several states in r²SCAN, and a calculation can end in one that is up to 0.1 eV per atom above the lowest, with another gap and another ranking of the magnetic orders.", "The ground state's moments on uranium are the spins alone, without the orbital moments that spin–orbit coupling brings. The real moments on uranium, and their order, may be quite different, or they may vanish.", "r²SCAN puts the filled 5f levels of uranium too high and the empty ones too low, so the real gap may be much wider than r²SCAN's.", "The ground state's two gaps alone don't show whether spin–orbit coupling has inverted the bands.", "With spin–orbit coupling a gap in r²SCAN is usually too narrow, unless the bands are inverted, so it needn't be nearer the real one than the gap without.", "r²SCAN can choose the wrong magnetic order, or give one to a crystal that really has none."], "values": {"filled_shells": {"Pd 4d": {"electrons_per_atom": 8.9, "centre_eV": -2.75, "lower_mark_eV": -5.2, "upper_mark_eV": -1.0}, "U 6d": {"electrons_per_atom": 2.2, "centre_eV": null, "lower_mark_eV": null, "upper_mark_eV": -1.4}, "U 5f": {"electrons_per_atom": 2.9, "centre_eV": -0.62, "lower_mark_eV": -2.7, "upper_mark_eV": -0.1}, "S 3p": {"electrons_per_atom": 4.5, "centre_eV": -3.36, "lower_mark_eV": -5.6, "upper_mark_eV": -1.0}}, "shares_within_0.3_eV_of_the_valence_band_top_percent": {"U 5f": 86, "S 3p": 7, "Pd 4d": 3, "U 6d": 2, "the rest": 2}, "shares_within_0.3_eV_of_the_conduction_band_bottom_percent": {"U 5f": 68, "S 3p": 13, "Pd 4d": 9, "U 6d": 4, "the rest": 4}, "shares_of_the_highest_filled_state_percent": {"U 5f": 85, "S 3p": 11, "U 6d": 2, "Pd 4d": 2, "the rest": 1}, "shares_of_the_lowest_empty_state_percent": {"U 5f": 73, "S 3p": 12, "U 6d": 6, "Pd 4d": 6, "the rest": 3}, "other_spins_edge_below_the_valence_band_top_eV": 0.46, "other_spins_edge_above_the_conduction_band_bottom_eV": 0.02, "top_and_bottom_have_opposite_spins": false}, "structure": {"origin_choice": 2, "cell": {"a": 6.792, "c": 11.876}, "sites": [["Pd", "8c", 0, 0, 0], ["U", "4b", 0, 0.25, 0.625], ["S", "16f", 0.1505, 0.0516, 0.8242]], "relaxed_in": "r²SCAN", "starting_structure": "a calculated one from the Materials Project"}, "ground_state": {"method": "r²SCAN", "program": "our DFT code", "energy_above_hull_meV_per_atom": 7, "magnetic_order": "ferromagnetic"}, "notes_on_the_results": {"notes": ["Part of U 6d lies far down, among the s bands, which pull its lower mark down to −13.2 eV, and can pull its centre too, which comes out at −5.07 eV, so neither is given as a value."]}, "run_times": {"this_property": ["Our DFT code, r²SCAN single point with density of states (14 atoms, 5×5×5 k-mesh, 10×10×10 k-mesh for the density of states, spin-polarised): 55 s on 16 vCPUs (AMD EPYC)."]}}